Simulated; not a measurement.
{"formula": "HfTi3O8", "space_group": "P-1", "property": "point defect", "of": {"defect": "interstitial O"}, "method": {"name": "r²SCAN supercell at one k-point, searched from several starting structures in PBEsol, relaxed in VASP, given its energies by single points in our DFT code, corrected for its size, and set against HSE06's band edges", "program": "VASP 6.6.1 for the supercells' structures, with our DFT code for their energies, our DFT code for the band edges and the permittivity, and pydefect 0.10.1 for the correction", "known_error": "This sort of defect wasn't checked systematically, but donors' levels deeper than 0.1 eV were 0.4 eV from measured ones on average, and anion vacancies' 0.6 eV; formation energies were 0.5 eV off for Schottky and Frenkel pairs, nearly all in halides, and a like calculation of neutral oxygen vacancies was 0.8 eV off. All those tests but the oxygen vacancies' had VASP's energies for the supercells, and not our DFT code's. The cells weren't relaxed again in our DFT code, which would usually change the energies only slightly. A capture's relaxation and emission peak are more sensitive to that."}, "notes": ["Charges from +2 to −2 were calculated, in a supercell of 96 atoms whose images lie 10.3 Å apart. There, at one mean-value k-point, away from Γ, VASP relaxed 16 defect structures with PBEsol, and then, with r²SCAN, the best at each charge that the defect held. A relaxation stops, often at its first step in the second functional, once it is predicted to gain under 4 meV more in the first or 8 meV in the second, and that gain is counted. One that runs out of steps may have up to 50 meV left. The size correction (after Kumagai and Oba) uses a static permittivity of 20 to 37 by axis.", "The remaining notes are on the crystal's structure and ground state.", "The gap in r²SCAN is typically 20 to 30% too narrow, by our tests."], "caution": "Some of these results are doubtful; see the notes after them.", "structure": {"cell": {"a": 4.891, "b": 5.16, "c": 9.853, "alpha": 91.16, "beta": 90.99, "gamma": 99.23}, "sites": [["Hf", "2i", 0.2148, 0.2923, 0.228], ["Ti", "2i", 0.2172, 0.2761, 0.7245], ["Ti", "2i", 0.2349, 0.7904, 0.5234], ["Ti", "2i", 0.2372, 0.7901, 0.0265], ["O", "2i", 0.0377, 0.0412, 0.3764], ["O", "2i", 0.0461, 0.0427, 0.8702], ["O", "2i", 0.0598, 0.5562, 0.3781], ["O", "2i", 0.0687, 0.5327, 0.881], ["O", "2i", 0.4231, 0.6312, 0.6524], ["O", "2i", 0.4411, 0.1368, 0.5934], ["O", "2i", 0.4409, 0.6567, 0.1605], ["O", "2i", 0.4441, 0.1448, 0.0863]], "relaxed_in": "r²SCAN", "starting_structure": "an ordered model of a disordered alloy, made by putting other elements into a structure from the Materials Project or the Crystallography Open Database and relaxing it with the learned potential PET-OMat"}, "values": {"host_band_gap_eV": 4.06, "stable_charges": [2, 1, 0, -2], "transition_levels": [{"charges": "+2/+1", "above_valence_band_eV": 0.63, "below_conduction_band_eV": 3.43}, {"charges": "+1/0", "above_valence_band_eV": 1.23, "below_conduction_band_eV": 2.83}, {"charges": "0/-2", "above_valence_band_eV": 2.12, "below_conduction_band_eV": 1.94}], "formation_energy_with_fermi_level_at_valence_band_top_eV": {"+2": 1.15, "+1": 1.78, "0": 3.01, "-1": 5.49, "-2": 7.25}, "formation_energy_with_fermi_level_in_mid_gap_eV": 3.01, "growth_for_these_energies": {"favours_the_defect": "most", "chemical_potentials_from_elements_at_0_K_eV": {"O": -1.1}, "in_equilibrium_with": ["the phases into which the crystal would decompose, in its place", "O₂ gas at 1000 K and 1 bar"]}, "opposite_growth": {"chemical_potentials_from_elements_at_0_K_eV": {"O": -4.0}, "in_equilibrium_with": ["the phases into which the crystal would decompose, in its place", "solid HfO₂ from the Materials Project", "solid Ti₅O₉"], "adds_to_formation_energy_eV": 2.9}, "unpaired_electrons": {"+2": 0, "+1": 1, "0": 0, "-2": 0}, "capture_of_a_carrier": {"charge_before": -1, "captures": "electron", "zero_phonon_line_eV": 2.3, "relaxation_energy_eV": 1.4, "mean_phonon_energy_meV": 59, "huang_rhys_factor": 23.6, "classical_barrier_to_nonradiative_capture_eV": 0.14, "emission_peak_if_radiative_eV": 0.9, "emission_width_at_300_K_eV": 0.75}}, "ground_state": {"method": "r²SCAN", "program": "our DFT code", "energy_above_hull_meV_per_atom": 50, "magnetic_order": "none"}, "notes_on_the_results": {"notes": ["Aligned by the mean electrostatic potential, HSE06's valence-band top lies 0.63 eV below r²SCAN's, and its conduction-band bottom 0.57 eV above r²SCAN's, whose gap is 2.85 eV with the supercell's settings. These values leave out spin–orbit coupling, which hardly changes the ground state's gap. Unless it is said below, a deep level stays put while those edges move, so its depth changes by that edge's shift.", "The formation energies and levels are from single points in our DFT code with r²SCAN, at the same k-point, on the structures that VASP relaxed: the perfect cell's and the defect's at charges of +2, +1, 0, −1 and −2, and also as the trapped hole distorts it. The elements' energies are our DFT code's too, as the chemical potentials are. The structures, the spins, the orbitals that decide which states count and the relaxation that follows a capture are VASP's. So are r²SCAN's own gap and band edges above, and the energy by which the perfect crystal traps a carrier, which therefore compares only roughly with the energies here.", "The level (0/−2) takes more than one electron at once (negative U), and there the charge −1 lies 0.36 eV higher.", "At a charge of −2, it has 2 Ti at 1.94 to 2.03 Å, 1 Hf at 2.16 Å and 2 O at 2.27 Å, and one O atom has moved 0.8 Å away from it. At a charge of 0, it has 1 O at 1.45 Å. At a charge of +1, with one unpaired electron and 66% of the atoms' spin on two O, it has 1 O at 1.41 Å. At a charge of +2, it has 2 O at 1.45 to 1.60 Å.", "These energies put the crystal 50 meV per atom above its competing phases of other formulas, so it is taken as level with them, which narrows the chemical potentials' range or fixes them. From its element at 0 K, whatever else that would form, it costs 1.10 eV less.", "At a charge of −1 the defect can capture an electron from the conduction-band bottom, which frees 2.30 eV. The atoms then move, by 3.5 amu^½ Å in mass-weighted distance, and give 1.40 eV to phonons, so the emission peaks at 0.90 eV. Of that relaxation, 0.27 eV is the correction for the cell's size, mostly for the ions' polarisation beyond it. The motion and its forces are only those within the cell. By the forces that set off that motion, the phonons' mean energy is 59 meV, and so the Huang–Rhys factor is 24. That makes the band 0.68 eV wide at half its height in the cold, and 0.75 eV at 300 K. The two states' parabolas cross 0.14 eV up, which is the classical barrier to capture without light. Any error in HSE06's gap passes into these energies. This capture is at the level (−1/−2), 1.76 eV above the valence-band top and 2.30 eV below the conduction-band bottom. That isn't among the levels above, since the state at a charge of −1 misses being stable by 0.36 eV where it comes nearest. In that state, with one unpaired electron and 80% of the atoms' spin on two O, it has 3 O at 1.98 to 2.38 Å, 2 Ti at 1.99 to 2.03 Å and 1 Hf at 2.27 Å. Stiff modes rule the phonons' mean energy, so the Huang–Rhys factor is a lower bound. The electron is taken from its band's edge, though by this method it first traps itself in this crystal, by 0.32 eV, which would lower the zero-phonon line by as much. In our tests in GaN, this method's emission peaks were 0.15 to 0.9 eV too low.", "O₂ is taken as no richer than at 1000 K and 1 bar, and all else is at 0 K. With the Fermi level less than 0.43 eV below the conduction-band bottom its energy is below zero, so it would form until it had pushed the Fermi level back. No growth is in equilibrium with so unstable a crystal. Its own atoms' chemical potentials are on average 0.05 eV higher than those that are used, and one element's may be several times that, which would shift the formation energies, but not the levels.", "The level (+2/+1) lies inside r²SCAN's own valence band, and would leave the gap if it moved with that edge to HSE06's. Each charge's spin was chosen in PBEsol, at a k-point that splits degenerate levels, so a higher one may be the true one. Only its likeliest places were calculated, so a lower one may have been missed. Only the nearest neighbours are listed, so longer bonds may be left out. In such a compound of Ti, HSE06's gap may be too wide as well as too narrow, and the levels' depths err with it. The edges' error also passes into the formation energies of charged states, and of those with a shallow or localised carrier."]}, "run_times": {"this_property": ["Our DFT code, r²SCAN single point, 8 runs: from 13 s (24 atoms, 40 k-points) to 2.7 min (97 atoms, 1 k-point, spin-polarised, charged cell) on 4 vCPUs, summing to 11 min.", "Our DFT code, HSE06 single point with band energies (24 atoms, 50 k-points, bands at 5 k-points): 3.5 min on 16 vCPUs (AMD EPYC).", "Our DFT code, r²SCAN single point with band energies (24 atoms, 96 k-points, bands at 4 k-points): 9 s on 16 vCPUs (AMD EPYC).", "Our DFT code, r²SCAN single point with band energies (24 atoms, 96 k-points, bands at 14 k-points): 78 s on 4 vCPUs (Intel Xeon).", "Our DFT code, r²SCAN DFPT Γ-point phonons, permittivity and Born charges with their ground state (24 atoms, 64 k-points, 64-point k-mesh for the density and further k-points of its own for the field's response): 1.7 min on 16 vCPUs (AMD EPYC).", "pydefect, finite-size charge corrections, 27 runs: 2 to 4 s each on 4 vCPUs, summing to 64 s.", "Its runs, timed or not, include those on the perfect crystal, and any on an element, but not those behind its hull of competing phases."]}}